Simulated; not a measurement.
{"formula": "NH4LiBeF4", "space_group": "Pna2_1", "property": "spontaneous polarisation and its reversal", "method": {"name": "r²SCAN, by the Berry phase along a path from a relaxed non-polar structure, at 0 K", "program": "The DFT code, with our own scripts for that structure, the path, the branch and the barrier", "known_error": "In our only test against measurement of a route that moves protons, the tilting of thiourea's molecules, the polarisation was 1.9 times the measured one, and in ice a route that passes them between molecules gave one opposite to the molecules' own dipoles."}, "notes": ["The polarisation is the change from the reference, a non-polar structure halfway to the reversed crystal, on the one branch that the Berry phase follows over 8 points of a path from there to the crystal, which are interpolated and not relaxed. It is the charge that this route carries, and one that moves other atoms, or turns whole molecules, can give another size or the opposite sign.", "Protons move on this route. One that turns whole molecules or groups right over isn't tried, and may be far easier, with a polarisation of another size or the opposite sign.", "The reference was relaxed with its symmetry held, and is given with its own axes, origin and order of sites.", "The reference is the top of the path. Another route could be easier.", "The ideal field comes from the path's steepest slope of the energy against the polarisation, with the whole crystal turning over at once. Real crystals switch at far lower fields, by moving the walls between domains, if they don't break down first.", "Of six far references that were found, DFT was given only the two that a learned potential, PET-OMat, chose after relaxing each itself. No value here is the potential's.", "References were sought only in the crystal's primitive cell. An antipolar order that needs a larger cell wasn't tried, and could lie far lower, even below the crystal.", "The remaining notes are on the crystal's structure and ground state.", "The gap in r²SCAN is typically 20 to 30% too narrow, by our tests."], "caution": "Some of these results are doubtful; see the notes after them.", "values": {"spontaneous_polarisation_μC_per_cm2": 2.8, "switching_barrier_upper_bound_meV_per_atom": 23.3, "polar_well_depth_upper_bound_meV_per_atom": 23.3, "ideal_switching_field_upper_bound_MV_per_cm": 370, "its_components_along_the_axes_μC_per_cm2": {"c": 2.8}, "quanta_between_branches_μC_per_cm2": {"c": 20.6}, "shifts_along_the_polarisation_Å": {"Li": 0.01, "Be": 0.01, "N": 0.06, "H1": -0.07, "H2": -0.17, "H3": 0.31, "H4": 0.22, "F1": 0.0, "F2": 0.63, "F3": -0.24, "F4": -0.39}, "reference_band_gap_eV": 7.03, "reference_energy_above_the_crystal_meV_per_atom": 23.3, "reference_structure": {"space_group": "Pnma", "cell": {"a": 8.504, "b": 5.137, "c": 9.619}, "sites": [["Li", "4c", 0.1719, 0.25, 0.0883], ["Be", "4c", 0.2783, 0.25, 0.4181], ["N", "4c", 0.4936, 0.25, 0.8132], ["H", "4c", 0.0943, 0.25, 0.6276], ["H", "4c", 0.4002, 0.25, 0.8813], ["H", "8d", 0.0106, 0.5849, 0.2538], ["F", "4c", 0.2, 0.25, 0.2746], ["F", "4c", 0.458, 0.25, 0.4019], ["F", "8d", 0.221, 0.0111, 0.5027]]}}, "structure": {"cell": {"a": 8.693, "b": 8.954, "c": 5.108}, "sites": [["Li", "4a", 0.1906, 0.0856, 0], ["Be", "4a", 0.201, 0.9148, 0.5002], ["N", "4a", 0.0029, 0.7338, 0.0108], ["H", "4a", 0.002, 0.2321, 0.3202], ["H", "4a", 0.0103, 0.8254, 0.1298], ["H", "4a", 0.0953, 0.3245, 0.559], ["H", "4a", 0.0988, 0.6681, 0.0414], ["F", "4a", 0.0218, 0.909, 0.4978], ["F", "4a", 0.2395, 0.2698, 0.1224], ["F", "4a", 0.2421, 0.4322, 0.7123], ["F", "4a", 0.2454, 0.5529, 0.1609]], "relaxed_in": "r²SCAN", "starting_structure": "a calculated one from the Materials Cloud three-dimensional crystals database, as copied in the data set Massive Atomic Diversity"}, "ground_state": {"method": "r²SCAN", "program": "dft", "energy_above_hull_meV_per_atom": 0, "magnetic_order": "none"}, "notes_on_the_results": {"notes": ["The shifts of the crystal's sites run from the reference to the crystal, and are measured from the mean of the F atoms. The largest shift in any direction is 0.75 Å, of H.", "The path has a gap at every point that was calculated.", "The search went on to far references, which take a large shear, or a shift of over 1.2 Å for some atom or 0.56 Å as a root mean square. Their paths' values are printed only for comparison, since a real crystal may well not switch by so long a route.", "A far one, in space group P2/c, lies 399 meV per atom above the crystal. Its unrelaxed path's barrier is 399 meV per atom, and it carries 2.8 μC/cm².", "A far one, in space group Pbcn, lies 447 meV per atom above the crystal. Its unrelaxed path's barrier is 447 meV per atom, and it carries 2.8 μC/cm²."]}, "run_times": {"this_property": ["r²SCAN relaxation, 9 runs (44 atoms): from 6 s (24 k-points, 2 steps) to 40 s (24 k-points, 16 steps) on 16 vCPUs, summing to 3.0 min.", "r²SCAN single point with band energies, 6 runs (44 atoms): from 7 s (24 k-points, bands at 4 k-points) to 21 s (20 k-points, bands at 74 k-points) on 16 vCPUs (Intel Xeon), summing to 77 s.", "r²SCAN single point with Berry-phase polarisation, 9 runs (44 atoms, 45 k-points): 28 to 43 s each on 4 vCPUs (Intel Xeon), summing to 5.4 min.", "r²SCAN single point with Berry-phase polarisation, 19 runs (44 atoms, 45 k-points): 6 to 19 s each on 16 vCPUs, summing to 3.7 min.", "The learned potential PET-OMat, screening of polarisation-switching paths (44 atoms, 6 paths): 2.4 min on 4 vCPUs (AMD EPYC).", "Together these used 2.7 vCPU-hours."]}}